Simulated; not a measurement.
{"formula": "Li4OCl2", "space_group": "I4/mmm", "property": "band gap", "method": {"name": "HSE06, without phonons or spin–orbit coupling, but for the values that name the coupling", "program": "dft"}, "notes": ["Coordinates of k are in the reciprocal axes of the conventional cell."], "structure": {"cell": {"a": 3.806, "c": 12.747}, "sites": [["Li", "4c", 0, 0.5, 0], ["Li", "4e", 0, 0, 0.1486], ["O", "2a", 0, 0, 0], ["Cl", "4e", 0, 0, 0.3468]], "relaxed_in": "r²SCAN", "starting_structure": "a calculated one, made by putting other elements into a structure from the Materials Project or the Crystallography Open Database and relaxing it with the learned potential PET-OMat"}, "values": {"band_gap_eV": 6.69, "gap_type": "indirect", "valence_top_at": "zone-boundary point k = (0.5, 0.5, 0)", "conduction_bottom_at": "Γ", "least_direct_gap_eV": 7.11, "least_direct_gap_at": "Γ", "band_gap_with_spin_orbit_eV": 6.69}, "ground_state": {"method": "r²SCAN", "program": "dft", "energy_above_hull_meV_per_atom": 14, "band_gap_eV": 5.91, "magnetic_order": "none"}, "notes_on_the_results": {"notes": ["Spin–orbit coupling doesn't change the gap in r²SCAN on this structure, and so is taken not to change HSE06's."], "on_the_method": {"known_error": "In our tests on 19 crystals other than halides to which it gave over 6 eV, HSE06 missed the measured gap, mostly an edge of absorption, by 0.65 eV on average, and was usually too narrow."}}, "run_times": {"this_property": ["HSE06 single point with band energies (7 atoms, 75 k-points, bands at 4 k-points): 8 s on 16 vCPUs (AMD EPYC).", "r²SCAN+SOC single point with band energies (7 atoms, 100 k-points, with a search for the band edges over many further k-points): 6 s on 16 vCPUs (AMD EPYC).", "Together these used 3.7 vCPU-minutes.", "Of these, the runs added for a study of the band edges with spin–orbit coupling (methods run: r²SCAN+SOC) used 96 vCPU-seconds.", "A calculation may also rest on runs that weren't added for it."]}}